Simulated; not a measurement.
{"formula": "YRh", "space_group": "Pm-3m", "property": "surface energy and work function", "of": {"face": "(1 1 1)", "terminations": ["Rh, with Y at 0.99 Å beneath it as cut", "Y, with Rh at 0.99 Å beneath it as cut"]}, "method": {"name": "r²SCAN on a slab", "program": "dft", "known_error": "In our r²SCAN tests, work functions were 0.2 eV too low on average and up to 0.7 (37 faces of 16 crystals), and five elements' mean surface energies within 21% of measurement; compounds' are untested."}, "notes": ["The surface stress is rough: in our test on one face of a metal, it went from 0.8 to 1.9 N/m with the mesh and the thickness.", "The cut breaks 29.7 Y–Rh (2.96 Å), 14.8 Rh–Rh (3.42 Å) and 14.8 Y–Y (3.42 Å) bonds per nm², for the two new faces together.", "The slab's two sides differ, so its energy and stress are their means, and any pair of numbers is in the order of the terminations.", "The slab is bare and stoichiometric. A learned potential (PET-OMat) chose its cut and starting positions, from which r²SCAN relaxed it, with its middle held. A reconstruction may have been missed, and no other thickness was tried."], "values": {"mean_surface_energy_J_per_m2": 1.58, "work_function_eV": [3.84, 2.59], "mean_tensile_surface_stress_averaged_over_directions_N_per_m": 2.2, "outer_atoms_move_out_from_slab_middle_A": [{"Rh": -0.45}, {"Y": -0.06}]}, "structure": {"cell": {"a": 3.416}, "sites": [["Y", "1a", 0, 0, 0], ["Rh", "1b", 0.5, 0.5, 0.5]], "relaxed_in": "r²SCAN", "starting_structure": "a measured one from the Crystallography Open Database", "slab": {"atoms": 16, "thickness_A": 15.8, "surface_cell": {"a": 4.83, "b": 4.83, "gamma": 60.0}}}, "ground_state": {"method": "r²SCAN", "program": "dft", "energy_above_hull_meV_per_atom": 0, "magnetic_order": "none"}, "notes_on_the_results": {"notes": ["Another cut of this face gives 1.52 J/m²."]}, "run_times": {"this_property": ["The learned potential PET-OMat, first guess at the structure, which DFT may not use (2 atoms): 9 s on 4 vCPUs (AMD EPYC).", "The learned potential PET-OMat, screening and relaxations of candidate slabs, 3 runs (at most 112 atoms): from 14 s (1 face) to 29 s (7 faces) on 16 vCPUs (Intel Xeon), summing to 68 s.", "r²SCAN relaxation in a fixed cell, 5 runs (cell with vacuum): from 11 s (10 atoms, 121 k-points, 4 steps) to 36 s (20 atoms, 64 k-points, 4 steps) on 16 vCPUs, summing to 1.7 min.", "r²SCAN relaxation in a fixed cell (32 atoms, 40 k-points, cell with vacuum, 5 steps): 4 s on one H100 GPU.", "r²SCAN single point, 7 runs: from 15 s (4 atoms, 2,736 k-points) to 1.7 min (4 atoms, 2,772 k-points) on 4 vCPUs, summing to 4.6 min.", "r²SCAN single point, 4 runs (cell with vacuum): from 16 s (16 atoms, 144 k-points) to 36 s (32 atoms, 84 k-points) on 16 vCPUs (AMD EPYC), summing to 95 s.", "Together these used 90 vCPU-minutes and 4 s of an H100.", "These runs were for 6 cuts of its faces together."]}}